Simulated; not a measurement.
{"material": "amorphous SiO₂/largely crystalline HfO₂ with an oxide layer of 50% Al and 50% Y", "family": "dipole layers between amorphous silica and largely crystalline hafnia", "design": {"dopant": "Y", "codopant": "Al", "share": 50}, "added_cations_1e14_per_cm2": {"Al": 3.63, "Y": 3.63}, "method": "Learned potentials made this structure. NEP89 quenched the two films, and PET-MAD relaxed them, and then, with every mass set to 25 u, melted the middle of the stack at 5000 K, held it at 3200 K for 4.5 ps, cooled it to 1400 K in 9 ps and then to 100 K, and relaxed it. r²SCAN at 500 eV (PAW, Γ point, dipole correction) then relaxed it for up to 12 steps, towards 0.12 eV/Å. Atoms tagged 0 stayed where the potentials put them, and those tagged 2 moved as one body. The undoped stacks' and crystalline oxides' values were calculated beforehand in the DFT code, with the same PAW files. A threshold shift is the vacuum step of a blank, which is the same stack with a layer of HfO₂, less this stack's.", "check_against_measurements": "This method missed its check: for six elements, differences between mean shifts were 0.32 V off, where 0.25 was allowed and predicting no change gives 0.44. That supports a large change's direction, and not its size. The other quantities are unchecked. Measured with Al alone, in other stacks: +40 mV for each 10¹⁴/cm² (Suarez-Segovia et al., IEEE Electron Device Letters), and +0.12 V for 0.56 nm of its oxide (Zheng et al., IEEE Transactions on Electron Devices, 2022). Measured with Y alone, in other stacks: −0.14 V for 0.1 nm of its oxide, and −0.22 V for 0.7 nm (Zheng et al., IEEE Transactions on Electron Devices, 2022).", "limits": "There is no silicon channel, gate metal or fixed charge, and the layer was put at the interface by hand. The potentials have no explicit long-range electrostatics. PET-MAD's energies favour large dipoles more than r²SCAN's do, so it probably exaggerates differences between layers. The slab's free faces can set its gap. The melt's height is fixed by an assumed volume for each oxide, which the added thickness mostly repeats.", "note": "This is one small glass. Its step scatters from glass to glass by 0.6 to 1.2 V, depending on the layer, so only the mean of many is a prediction. A state's shares are as the DFT code divides it among the atoms, and another division would give other shares.", "zero_of_the_shifts": "The blank only adds HfO₂ to HfO₂, which should shift nothing, yet its vacuum step lies 0.26 ± 0.05 V from that of the stack with no layer, for an unknown cause. So the zero of these shifts is unsure by about that much, and those from the blank were mostly more negative than the measured ones. This layer's mean shift is negative from the blank and positive from the stack with no layer, so the calculation doesn't show which way it moves a threshold.", "threshold_shift_of_all_cells_V": {"mean": -0.181, "standard_error": 0.07, "cells": 128, "mean_from_the_stack_with_no_layer": 0.084}, "r2SCAN": {"vacuum_step_hafnia_less_silica_eV": -2.279, "slab_gap_eV": 3.544, "highest_filled_state_shares": {"O": 0.95, "Si": 0.02, "Hf": 0.01, "Al": 0.0, "Y": 0.02}, "lowest_empty_state_shares": {"O": 0.39, "Si": 0.0, "Hf": 0.61, "Al": 0.0, "Y": 0.0}, "threshold_shift_V": 0.94, "largest_force_left_eV_per_angstrom": 0.532, "dopants": {"Al": {"effective_coordination_number": 4.34, "oxygen_bond_angstrom": 1.795, "share_of_its_oxygens_on_Si": 0.53, "share_of_its_oxygens_on_Hf": 0.6}, "Y": {"effective_coordination_number": 4.86, "oxygen_bond_angstrom": 2.242, "share_of_its_oxygens_on_Si": 0.39, "share_of_its_oxygens_on_Hf": 0.72}}, "Si_O_Si_bridges": 41, "oxygens_on_one_Si": 14, "O_O_bonds": 0}, "structure_from_the_learned_potentials": {"cell_angstrom": [10.5, 10.5, 29.0], "elements": "O Si O O O O Si O O O Si O O O Si O O Si O Si O Si O O O Si O Si Si O Si Si O O O O Si O O O O O Si O O O O O Si Si Si Si O O O O O O O O Si O O Si Si Si O O Si O Si O Hf O O O Hf Hf Hf O O O Hf Hf O O O Hf Hf O O Hf O O O O Hf O O Hf Hf Hf O O O O O O Hf O Hf O O O O O Hf O Hf Hf O Hf O Hf O O O O O O Hf O Hf O O O O O Hf Hf O O O O O O O O O O Al O O O Al Y Al O Y Y Al O Y O", "tags": "10101111011001011011101010001011110111000010000100101010010000010110110022222221112212211212111112211222112221112121212121212121221122121211121111111111111111111111", "positions_angstrom": [[6.432, 2.524, 10.847], [9.276, 6.598, 8.86], [9.67, 2.233, 13.016], [2.996, 5.014, 5.143], [7.093, 2.897, 13.344], [8.159, 1.088, 14.836], [8.889, 7.365, 11.815], [0.202, 10.404, 12.448], [1.563, 6.036, 6.874], [8.694, 6.459, 10.407], [9.965, 1.194, 11.831], [9.256, 2.443, 7.427], [2.486, 1.594, 8.867], [3.815, 3.242, 15.465], [8.118, 1.306, 7.316], [8.859, 3.195, 10.026], [4.201, 6.938, 12.128], [5.619, 5.34, 8.414], [3.308, 0.672, 11.299], [2.697, 0.309, 9.843], [9.372, 6.58, 13.164], [3.418, 9.474, 7.397], [1.346, 3.915, 13.874], [8.483, 7.932, 8.341], [4.825, 10.266, 13.41], [4.455, 5.193, 5.846], [5.246, 6.572, 5.483], [1.819, 4.564, 6.21], [4.825, 3.704, 16.568], [4.248, 5.209, 7.503], [3.893, 0.912, 12.797], [10.496, 3.379, 10.203], [10.265, 8.164, 11.335], [0.345, 4.559, 11.195], [0.328, 7.123, 8.806], [7.73, 8.376, 12.337], [8.453, 2.466, 14.035], [1.713, 6.416, 13.016], [0.644, 3.569, 8.714], [4.739, 2.2, 7.56], [10.146, 8.079, 6.432], [4.772, 8.794, 6.821], [4.496, 5.458, 11.431], [6.522, 4.073, 7.894], [7.016, 1.912, 6.282], [3.622, 9.763, 8.999], [6.17, 6.789, 7.941], [8.551, 0.865, 11.082], [5.922, 2.996, 6.804], [5.887, 7.631, 6.568], [7.778, 1.973, 10.14], [8.675, 8.676, 6.916], [4.608, 2.36, 12.741], [8.685, 10.321, 6.964], [0.488, 1.958, 10.838], [0.257, 4.085, 6.107], [2.465, 3.141, 6.731], [5.645, 4.707, 12.29], [2.119, 8.528, 7.25], [7.323, 1.287, 8.731], [10.026, 3.853, 7.56], [3.101, 0.407, 6.664], [5.366, 3.873, 5.544], [2.907, 7.52, 12.909], [0.922, 7.451, 7.313], [5.939, 3.128, 12.274], [5.156, 5.485, 9.945], [9.201, 5.213, 7.961], [0.863, 9.284, 11.445], [2.979, 7.988, 14.483], [3.167, 1.871, 7.412], [7.318, 8.254, 6.078], [9.837, 2.265, 22.328], [8.482, 9.269, 23.788], [3.231, 5.764, 23.798], [8.481, 5.764, 23.79], [9.849, 5.764, 22.321], [7.18, 4.012, 23.427], [9.849, 9.266, 22.319], [0.627, 9.016, 16.013], [4.204, 3.744, 18.16], [7.519, 6.048, 18.871], [1.935, 7.514, 23.428], [7.186, 7.515, 23.419], [2.047, 5.936, 19.621], [8.423, 0.529, 21.838], [6.032, 2.267, 23.856], [0.469, 2.211, 18.027], [8.728, 7.455, 19.66], [3.173, 4.007, 21.847], [6.948, 10.151, 16.484], [1.927, 0.517, 23.435], [0.097, 5.608, 15.933], [4.41, 9.328, 20.163], [9.09, 3.122, 17.832], [4.442, 5.665, 20.209], [3.184, 7.674, 19.666], [0.779, 2.265, 23.857], [5.702, 4.012, 22.043], [8.459, 0.296, 19.765], [2.795, 4.003, 19.745], [4.597, 5.765, 22.325], [0.453, 4.012, 22.045], [6.041, 5.77, 23.848], [0.992, 2.615, 16.009], [6.905, 1.13, 18.821], [3.186, 7.517, 21.844], [5.701, 0.519, 22.043], [4.585, 2.266, 22.334], [1.755, 2.188, 19.73], [3.006, 0.558, 19.689], [10.06, 7.44, 18.158], [6.042, 9.263, 23.849], [4.8, 7.334, 18.219], [5.712, 7.516, 22.031], [9.457, 2.21, 20.176], [7.18, 0.518, 23.427], [4.375, 0.881, 18.283], [4.596, 9.266, 22.327], [0.58, 9.246, 18.129], [3.223, 2.268, 23.816], [1.221, 6.029, 17.635], [8.424, 4.006, 21.839], [8.523, 3.996, 19.592], [0.79, 5.768, 23.852], [1.889, 9.349, 19.796], [3.231, 9.268, 23.799], [4.329, 2.346, 20.272], [0.453, 0.519, 22.044], [3.172, 0.528, 21.849], [4.267, 7.224, 16.075], [1.24, 4.075, 18.276], [1.928, 4.012, 23.434], [8.474, 2.267, 23.807], [9.611, 5.629, 20.226], [0.464, 7.516, 22.035], [2.225, 8.791, 12.182], [8.437, 7.517, 21.834], [5.668, 5.494, 18.633], [7.748, 1.377, 16.785], [9.825, 9.281, 20.116], [0.789, 9.262, 23.85], [1.688, 0.49, 17.718], [7.42, 9.017, 19.392], [4.144, 9.189, 16.522], [5.419, 5.225, 16.581], [6.556, 3.703, 19.33], [2.126, 7.884, 17.907], [1.292, 9.996, 10.071], [2.672, 1.188, 13.956], [1.607, 4.798, 12.318], [6.036, 2.62, 16.857], [3.131, 4.633, 11.512], [9.489, 0.489, 17.947], [0.09, 4.009, 15.219], [2.508, 10.033, 15.564], [2.335, 2.746, 14.761], [8.938, 3.572, 15.071], [0.277, 7.255, 14.551], [6.634, 9.225, 14.053], [5.451, 2.277, 18.818], [2.75, 5.871, 16.433], [5.635, 9.574, 18.13], [5.81, 7.542, 14.963]]}, "structure_after_r2SCAN": {"cell_angstrom": [10.5, 10.5, 29.0], "elements": "O Si O O O O Si O O O Si O O O Si O O Si O Si O Si O O O Si O Si Si O Si Si O O O O Si O O O O O Si O O O O O Si Si Si Si O O O O O O O O Si O O Si Si Si O O Si O Si O Hf O O O Hf Hf Hf O O O Hf Hf O O O Hf Hf O O Hf O O O O Hf O O Hf Hf Hf O O O O O O Hf O Hf O O O O O Hf O Hf Hf O Hf O Hf O O O O O O Hf O Hf O O O O O Hf Hf O O O O O O O O O O Al O O O Al Y Al O Y Y Al O Y O", "tags": "10101111011001011011101010001011110111000010000100101010010000010110110022222221112212211212111112211222112221112121212121212121221122121211121111111111111111111111", "positions_angstrom": [[6.637, 2.433, 11.001], [9.276, 6.598, 8.86], [9.588, 2.187, 12.765], [2.996, 5.014, 5.143], [7.173, 3.06, 13.554], [8.054, 0.692, 14.384], [9.037, 7.233, 11.834], [0.241, 10.342, 12.474], [1.563, 6.036, 6.874], [8.771, 6.399, 10.412], [10.047, 1.066, 11.7], [9.256, 2.443, 7.427], [2.486, 1.594, 8.867], [4.292, 2.568, 15.371], [8.118, 1.306, 7.316], [8.936, 3.12, 10.031], [4.087, 6.758, 11.858], [5.619, 5.34, 8.414], [3.516, 0.592, 11.226], [2.728, 0.298, 9.848], [9.439, 6.398, 13.185], [3.418, 9.474, 7.397], [1.569, 3.469, 13.852], [8.483, 7.932, 8.341], [4.932, 9.972, 13.374], [4.455, 5.193, 5.846], [5.246, 6.572, 5.483], [1.819, 4.564, 6.21], [5.449, 3.091, 16.284], [4.248, 5.209, 7.503], [4.104, 0.689, 12.717], [10.562, 3.315, 10.21], [10.456, 7.986, 11.433], [0.408, 4.43, 11.277], [0.328, 7.123, 8.806], [7.917, 8.288, 12.296], [8.457, 2.158, 13.874], [1.787, 6.144, 13.156], [0.644, 3.569, 8.714], [4.739, 2.2, 7.56], [10.146, 8.079, 6.432], [4.772, 8.794, 6.821], [4.477, 5.245, 11.367], [6.522, 4.073, 7.894], [7.016, 1.912, 6.282], [3.622, 9.763, 8.999], [6.17, 6.789, 7.941], [8.691, 0.678, 10.889], [5.922, 2.996, 6.804], [5.887, 7.631, 6.568], [7.878, 1.889, 10.131], [8.675, 8.676, 6.916], [4.842, 2.12, 12.791], [8.685, 10.321, 6.964], [0.598, 1.863, 10.764], [0.257, 4.085, 6.107], [2.465, 3.141, 6.731], [5.611, 4.6, 12.331], [2.119, 8.528, 7.25], [7.323, 1.287, 8.731], [10.026, 3.853, 7.56], [3.101, 0.407, 6.664], [5.366, 3.873, 5.544], [2.973, 7.24, 12.904], [0.922, 7.451, 7.313], [6.068, 3.065, 12.372], [5.206, 5.319, 9.94], [9.201, 5.213, 7.961], [0.977, 9.17, 11.604], [3.596, 7.51, 14.359], [3.167, 1.871, 7.412], [7.318, 8.254, 6.078], [10.724, 1.643, 21.998], [9.369, 8.647, 23.458], [4.118, 5.143, 23.468], [9.369, 5.143, 23.46], [10.737, 5.142, 21.991], [8.067, 3.391, 23.097], [10.736, 8.644, 21.99], [1.276, 8.559, 15.775], [4.955, 3.164, 17.906], [8.302, 5.457, 18.581], [2.822, 6.893, 23.098], [8.074, 6.894, 23.09], [2.876, 5.361, 19.32], [9.31, -0.093, 21.508], [6.919, 1.645, 23.526], [1.212, 1.602, 17.96], [9.536, 6.862, 19.334], [4.06, 3.386, 21.517], [7.858, 9.554, 16.206], [2.814, -0.105, 23.105], [0.496, 4.983, 15.907], [5.269, 8.715, 19.835], [9.866, 2.607, 17.599], [5.3, 5.066, 19.881], [4.007, 7.079, 19.339], [1.666, 1.643, 23.528], [6.589, 3.391, 21.713], [9.253, -0.319, 19.422], [3.603, 3.414, 19.472], [5.484, 5.144, 21.996], [1.341, 3.391, 21.715], [6.929, 5.148, 23.518], [1.445, 2.061, 15.918], [7.734, 0.581, 18.459], [4.073, 6.896, 21.514], [6.588, -0.103, 21.714], [5.472, 1.645, 22.005], [2.614, 1.591, 19.554], [3.846, -0.05, 19.38], [10.808, 6.9, 17.79], [6.93, 8.642, 23.52], [5.57, 6.752, 17.88], [6.599, 6.895, 21.702], [10.34, 1.612, 19.839], [8.067, -0.104, 23.097], [5.201, 0.273, 17.977], [5.484, 8.645, 21.998], [1.398, 8.678, 17.842], [4.11, 1.646, 23.486], [1.953, 5.402, 17.373], [9.311, 3.384, 21.509], [9.285, 3.449, 19.304], [1.677, 5.147, 23.522], [2.74, 8.72, 19.509], [4.118, 8.646, 23.47], [5.199, 1.712, 19.964], [1.34, -0.102, 21.714], [4.059, -0.093, 21.519], [4.876, 6.689, 15.804], [2.024, 3.467, 18.083], [2.816, 3.39, 23.104], [9.361, 1.645, 23.477], [10.457, 5.052, 19.883], [1.351, 6.894, 21.705], [2.257, 8.651, 12.503], [9.324, 6.896, 21.504], [6.451, 4.897, 18.256], [8.493, 0.895, 16.446], [10.655, 8.683, 19.787], [1.676, 8.641, 23.521], [2.479, -0.058, 17.539], [8.23, 8.425, 19.09], [4.935, 8.728, 16.172], [6.062, 4.602, 16.236], [7.337, 3.125, 18.989], [2.921, 7.279, 17.552], [1.423, 9.882, 10.23], [2.862, 0.852, 13.811], [1.697, 4.52, 12.391], [6.691, 2.023, 16.565], [3.166, 4.35, 11.493], [10.275, -0.076, 17.659], [0.38, 3.357, 15.287], [3.219, 9.551, 15.198], [2.713, 2.371, 14.68], [9.248, 2.71, 15.179], [0.256, 6.818, 14.718], [6.875, 8.965, 14.028], [6.251, 1.685, 18.493], [3.375, 5.202, 16.104], [6.45, 8.972, 17.78], [6.45, 7.016, 14.791]]}, "run_times": ["melt and quench of 2 cells with the learned potential PET-MAD, 64 runs (164 atoms): 1,967 to 5,320 s each on 4 vCPUs (AMD EPYC, Intel Xeon).", "r²SCAN relaxation, 128 runs (164 atoms): 101 to 835 s each on 16 vCPUs (AMD EPYC, Intel Xeon).", "HSE06 single point, 4 runs (164 atoms): 487 to 615 s each on 16 vCPUs (AMD EPYC)."]}